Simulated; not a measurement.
{"formula": "Sc4Pd3", "space_group": "R-3m", "property": "relaxed structure and formation energy", "method": {"name": "r²SCAN", "program": "dft", "known_error": "On alloys and other crystals with few anions or none in our tests, it missed measured formation enthalpies by 0.05 eV per atom and volumes by 1.5% on average. Its competing phases and elements may have used any of our builds. Put on one zero, their energies agreed within 0.13 meV per atom in nine of ten, but about one magnetic run in fifty ended in another state."}, "notes": ["A learned potential took the relaxation's first steps, and DFT finished it. No distortion of lower symmetry was looked for, except any that an order of spins or orbitals brings, so the crystal may be unstable against one.", "The hull is built from a list of measured and predicted phases of these elements, in the same method. Most of those were relaxed by a learned potential and then loosely by DFT, which in a few left the potential's cell as it was.", "In our tests the cohesive energies of 22 transition metals missed by 0.4 eV per atom on average, and a compound carries its elements' errors in proportion.", "The states at the Fermi level are averaged over about 0.1 eV.", "A label such as Sc1 counts that element's sites, in the structure's order.", "The formation energy is relative to hcp Sc (ferromagnetic in r²SCAN, unlike the real metal; the moments lower that metal by about 40 meV per Sc atom) and fcc Pd (ferromagnetic in r²SCAN, unlike the real metal; the moments lower that metal by about 10 meV per Pd atom).", "Our list of phases has no other structure of this formula, so none was compared."], "structure": {"cell": {"a": 4.615, "c": 22.46}, "sites": [["Sc", "6c", 0, 0, 0.127], ["Sc", "6c", 0, 0, 0.3779], ["Pd", "3a", 0, 0, 0], ["Pd", "6c", 0, 0, 0.2523]], "relaxed_in": "r²SCAN", "before_relaxation": {"source": "a calculated one from the Alexandria database", "space_group": "R-3m", "cell": {"a": 4.639, "c": 22.526}, "sites": [["Sc", "6c", 0, 0, 0.1274], ["Sc", "6c", 0, 0, 0.3782], ["Pd", "3a", 0, 0, 0], ["Pd", "6c", 0, 0, 0.2521]]}}, "values": {"formation_energy_eV_per_atom": -0.74, "energy_above_hull_meV_per_atom": 63, "cohesive_energy_eV_per_atom": 4.8, "band_gap_eV": 0.0, "states_at_fermi_level_per_eV_per_atom": 0.71, "unenhanced_sommerfeld_coefficient_mJ_per_K2_per_mol_of_atoms": 1.68, "density_g_per_cm3": 6.0, "volume_Å3_per_atom": 19.73, "magnetic_order": "none", "dimensions_of_bonding": 3, "is_polar": false, "nearest_neighbours_Å": {"Sc–Pd": 2.79}, "neighbours": {"Sc1": "5 Pd (1 at 2.81, 1 at 2.85 and 3 at 2.86 Å) and 6 Sc (3 at 3.20 and 3 at 3.24 Å)", "Sc2": "7 Pd (3 at 2.79, 1 at 2.82 and 3 at 2.85 Å) and 6 Sc (3 at 3.24 and 3 at 3.33 Å)", "Pd1": "8 Sc at 2.85 Å and 6 Pd at 3.23 Å", "Pd2": "8 Sc at 2.79 to 2.86 Å and 3 Pd at 3.23 Å"}, "lowest_mixture_of_other_formulas": [{"formula": "ScPd", "space_group": "Pm-3m", "share_of_atoms": 0.571, "formation_energy_eV_per_atom": -0.908, "structure_is_from": "the Materials Project"}, {"formula": "Sc2Pd", "space_group": "Fd-3m", "share_of_atoms": 0.429, "formation_energy_eV_per_atom": -0.662, "structure_is_from": "the Materials Project"}], "energy_above_that_mixture_meV_per_atom": 63}, "notes_on_the_results": {"notes": ["No lower state came from starting with parallel or opposed spins."]}, "run_times": {"relaxation_and_ground_state": ["The learned potential PET-MAD, first guess at the structure, which DFT may not use (7 atoms): 11 s on 4 vCPUs (AMD EPYC).", "r²SCAN single point, 11 runs: from 6 s (7 atoms, 256 k-points, light settings) to 29 s (14 atoms, 128 k-points, spin-polarised, light settings) on 4 vCPUs (AMD EPYC), summing to 2.9 min.", "r²SCAN relaxation (7 atoms, 256 k-points, 5 steps): 15 s on 4 vCPUs (AMD EPYC).", "r²SCAN single point with band energies (7 atoms, 392 k-points, bands at 154 k-points): 21 s on 4 vCPUs (AMD EPYC).", "Together these used 15 vCPU-minutes."]}}